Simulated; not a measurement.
{"formula": "ZrPdZnIn", "space_group": "F-43m", "property": "Bader charges", "method": {"name": "r²SCAN, with Bader's analysis of the density", "program": "our DFT code", "known_error": "In our tests on over 100 crystals, our DFT code's and VASP's mean charges of an element differed by 0.01 e in the median, and by about 0.3 e at most, in perchlorates, where our DFT code's match a calculation with all the electrons."}, "notes": ["A Bader charge is not an oxidation state: in a salt it's usually smaller, and in an alloy it also counts how the atoms share the space.", "Our own script averages the atoms' charges, and gives any maximum of the density on a bond between two like atoms of a non-metal or metalloid to those atoms.", "Electrons between the atoms, as in an electride, count as an atom's unless the density has a maximum there."], "values": {"mean_charges_e": {"Zr": 1.48, "Pd": -1.19, "Zn": -0.38, "In": 0.09}, "mean_basin_volumes_Å3": {"Zr": 14.8, "Pd": 21.0, "Zn": 16.4, "In": 18.9}}, "structure": {"cell": {"a": 6.574}, "sites": [["Zr", "4a", 0, 0, 0], ["Pd", "4c", 0.25, 0.25, 0.25], ["Zn", "4d", 0.75, 0.75, 0.75], ["In", "4b", 0.5, 0.5, 0.5]], "relaxed_in": "r²SCAN", "starting_structure": "a calculated one from the Alexandria database"}, "ground_state": {"method": "r²SCAN", "program": "our DFT code", "energy_above_hull_meV_per_atom": 45, "magnetic_order": "none"}, "run_times": {"this_property": ["Our DFT code, r²SCAN single point with Bader charges (4 atoms, 14×14×14 k-mesh): 12 s on 4 vCPUs (AMD EPYC)."]}}